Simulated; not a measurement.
{"formula": "RbAgUTe3", "space_group": "Cmcm", "property": "band gap", "method": {"name": "HSE06, without phonons or spin–orbit coupling", "program": "dft", "known_error": "In our tests HSE06 gave no result for about one crystal in 500."}, "notes": ["The remaining notes are on the crystal's structure and ground state.", "A partly filled 5f shell has several states in r²SCAN, and a calculation can end in one that is up to 0.1 eV per atom above the lowest, with another gap and another ranking of the magnetic orders.", "The ground state's moments on uranium are the spins alone, without the orbital moments that spin–orbit coupling brings. The real moments on uranium, and their order, may be quite different, or they may vanish.", "With moments on an open 5f shell, the gap in r²SCAN+rVV10 was typically one to two thirds of HSE06's in our tests, both without spin–orbit coupling, which may narrow them.", "With spin–orbit coupling a gap in r²SCAN+rVV10 is usually too narrow, so it needn't be nearer the real one than the gap without.", "r²SCAN+rVV10 can choose the wrong magnetic order, or give one to a crystal that really has none."], "caution": "The crystal's structure or ground state is in some doubt; see the notes after the results.", "values": {"band_gap_eV": null}, "structure": {"cell": {"a": 4.446, "b": 15.83, "c": 11.549}, "sites": [["Rb", "4c", 0, 0.2494, 0.25], ["Ag", "4c", 0, 0.5393, 0.25], ["U", "4a", 0, 0, 0], ["Te", "4c", 0, 0.9319, 0.25], ["Te", "8f", 0, 0.3679, 0.5473]], "relaxed_in": "r²SCAN+rVV10", "starting_structure": "a calculated one from the Open Quantum Materials Database"}, "ground_state": {"method": "r²SCAN+rVV10", "program": "dft", "energy_above_hull_meV_per_atom": 0, "band_gap_eV": 0.54, "band_gap_with_spin_orbit_eV": 0.43, "magnetic_order": "antiferromagnetic"}, "notes_on_the_results": {"notes": ["HSE06 gave no result. The electrons did not reach self-consistency.", "The remaining notes are on the crystal's structure and ground state.", "The ground state's band edges weren't searched for again with spin–orbit coupling, so its gap with that may be too wide."]}, "run_times": {"this_property": ["HSE06 single point with band energies, with its SCF unconverged, 4 runs (24 atoms, 8 k-points, bands at 5 k-points, spin-polarised): 5.2 to 9.0 min each on 32 vCPUs (Intel Xeon), summing to 27 min.", "PBEsol+U single point, 3 runs (24 atoms, 4 k-points, spin-polarised): 66 s to 11 min each on 4 vCPUs (Intel Xeon), summing to 13 min.", "PBEsol+U search for the lowest filling of the orbitals (24 atoms, 4 k-points, spin-polarised, light settings): 15 min on 4 vCPUs (Intel Xeon).", "Together these used 17 vCPU-hours."]}}